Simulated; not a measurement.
{"formula": "Ca2ZrTiSi2O10", "space_group": "P-1", "property": "band gap under pressure", "method": {"name": "r²SCAN, from cells of slightly less and more volume with the shape and atoms relaxed, at 0 K", "program": "dft", "known_error": "In our tests of r²SCAN on nine mostly stiff crystals without moments, the gap's dE/d ln V was on average 1.0 eV from the measured one and its dE/dP 7 meV per GPa, though a soft crystal's error per GPa can be many times that."}, "notes": ["The remaining notes are on the crystal's structure and ground state.", "In a wide-gap oxide of Ti, V, Nb, Ta, Mo or W, the gap in r²SCAN is typically 0 to 15% below the measured edge of absorption, by our tests."], "values": {"gap_slope_with_pressure_meV_per_GPa": 26.4, "gap_slope_with_log_volume_eV": -3.15, "least_direct_gap_slope_with_log_volume_eV": -3.1, "hydrostatic_bulk_modulus_GPa": 119}, "structure": {"cell": {"a": 5.415, "b": 5.583, "c": 7.252, "alpha": 104.26, "beta": 102.65, "gamma": 106.41}, "sites": [["Ca", "2i", 0.3373, 0.6684, 0.7041], ["Zr", "1a", 0, 0, 0], ["Ti", "1b", 0, 0, 0.5], ["Si", "2i", 0.323, 0.6858, 0.2556], ["O", "2i", 0.0876, 0.9294, 0.7379], ["O", "2i", 0.0943, 0.6815, 0.3733], ["O", "2i", 0.2724, 0.3915, 0.1113], ["O", "2i", 0.323, 0.8888, 0.1289], ["O", "2i", 0.3894, 0.2396, 0.5691]], "relaxed_in": "r²SCAN", "starting_structure": "a calculated one from the Materials Project"}, "ground_state": {"method": "r²SCAN", "program": "dft", "energy_above_hull_meV_per_atom": 10, "band_gap_eV": 3.67, "magnetic_order": "none"}, "notes_on_the_results": {"notes": ["With 2% less and more volume (steps of 0.02 in ln V), and the shape and atoms relaxed, the pressure changes by +2.50 and −2.26 GPa, which is a bulk modulus of 119 GPa. Each 1% of volume changes a by 0.40%, b by 0.21% and c by 0.40%, and the angles too.", "The r²SCAN gap changes by +63 meV when squeezed and by −63 meV when stretched, so dE/d ln V is −3.15 eV and dE/dP is 26.4 meV per GPa.", "The least direct gap changes by +62 meV when squeezed and by −62 meV when stretched, so its dE/d ln V is −3.10 eV and its dE/dP is 26.0 meV per GPa."]}, "run_times": {"this_property": ["r²SCAN relaxation in a fixed cell, 9 runs (16 atoms, 245 k-points): from 18 s (1 step) to 39 s (5 steps) on 16 vCPUs (AMD EPYC), summing to 4.2 min.", "r²SCAN single point with band energies, 3 runs (16 atoms, 60 k-points): from 6 s (bands at 108 k-points) to 10 s (bands at 94 k-points) on 16 vCPUs (AMD EPYC), summing to 24 s.", "Together these used 74 vCPU-minutes."]}}